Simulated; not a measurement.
{"formula": "Th2Pd2In", "space_group": "P4/mbm", "property": "surface energy and work function", "of": {"face": "(1 1 0)", "terminations": ["Th, with 2 In at 0.83 Å beneath it as cut", "Pd, with Th2Pd2 at 1.43 Å beneath it as cut"]}, "method": {"name": "r²SCAN on a slab", "program": "dft", "known_error": "In our r²SCAN tests, work functions were 0.2 eV too low on average and up to 0.7 (37 faces of 16 crystals), and five elements' mean surface energies within 21% of measurement; compounds' are untested."}, "notes": ["The surface stress is rough: in our test on one face of a metal, it went from 0.8 to 1.9 N/m with the mesh and the thickness.", "The cut breaks 13.9 Th–Pd (2.92 to 3.10 Å), 9.3 Pd–In (3.10 Å), 9.3 Th–In (3.49 Å) and 2.3 Th–Th (3.93 Å) bonds per nm², for the two new faces together.", "The slab's two sides differ, so its energy and stress are their means, and any pair of numbers is in the order of the terminations.", "The slab is bare and stoichiometric. A learned potential (PET-OMat) chose its cut and starting positions, from which r²SCAN relaxed it, with its middle held. A reconstruction may have been missed, and no other thickness was tried.", "The values leave out spin–orbit coupling."], "values": {"mean_surface_energy_J_per_m2": 1.38, "work_function_eV": [3.41, 4.01], "mean_tensile_surface_stress_averaged_over_directions_N_per_m": 1.4, "outer_atoms_move_out_from_slab_middle_A": [{"Th": -0.19}, {"Pd": -0.17}]}, "structure": {"cell": {"a": 7.891, "c": 3.861}, "sites": [["Th", "4g", 0.1759, 0.6759, 0], ["Pd", "4h", 0.3719, 0.8719, 0.5], ["In", "2b", 0, 0, 0.5]], "relaxed_in": "r²SCAN", "starting_structure": "a calculated one from the Open Quantum Materials Database", "slab": {"atoms": 30, "thickness_A": 16.7, "surface_cell": {"a": 3.86, "b": 11.16, "gamma": 90.0}}}, "ground_state": {"method": "r²SCAN", "program": "dft", "energy_above_hull_meV_per_atom": 0, "magnetic_order": "none"}, "notes_on_the_results": {"notes": ["Another cut of this face gives 1.43 J/m²."]}, "run_times": {"this_property": ["The learned potential PET-OMat, first guess at the structure, which DFT may not use (10 atoms): 8 s on 4 vCPUs (Intel Xeon).", "The learned potential PET-OMat, screening and relaxations of candidate slabs, 3 runs (at most 112 atoms): from 40 s (1 face) to 3.5 min (10 faces) on 16 vCPUs (AMD EPYC), summing to 5.2 min.", "r²SCAN relaxation in a fixed cell, 5 runs (cell with vacuum): from 62 s (20 atoms, 50 k-points, 6 steps) to 3.0 min (30 atoms, 40 k-points, 5 steps) on 16 vCPUs (AMD EPYC), summing to 8.7 min.", "r²SCAN single point, 9 runs: from 20 s (10 atoms, 882 k-points) to 1.7 min (40 atoms, 56 k-points, cell with vacuum) on 16 vCPUs (AMD EPYC), summing to 7.9 min.", "Together these used 5.8 vCPU-hours.", "These runs were for 5 cuts of its faces together."]}}